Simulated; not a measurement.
{"series": "The resistivity of foreign atoms between the sites of CuAl2", "what_changes": "the foreign element", "about": "These values are gathered from the members' own records, and the series may have further members that aren't given here. A pair of members is compared in the methods that have both. The methods disagree on it if two put it in opposite orders, each by more than any stated margin, and it's otherwise too close to tell if one is within that margin. Signs are counted likewise. A percentage is null where the mean size is within the margin. Agreement between methods doesn't show that they're right.", "quantities": [{"quantity": "the added resistivity in the dilute limit, in µΩ·cm per at.%, as a mean over directions", "methods_and_checks": ["The cold residual resistivity of a lone relaxed defect, by plane-wave PAW DFT, with no spin–orbit coupling. This method passed its lab check on elemental metals. The main method differed from the measured residual resistivities of 67 solutes and vacancies, in 12 elemental metals, by 30% on average, where our limit for passing is 35%. The 6 vacancies were off by a factor of 1.6 on average (5 too high), and the 12 solutes in cobalt by a factor of 1.6 on average (11 too low). The worst was a magnetic solute, too low by a factor of 4.9 in r²SCAN, but within a quarter in three other functionals. The main method differed from 6 less certain values, among them Ru's only two, by a factor of 2.3 on average. We found no measurement for Rh, Ir or a compound."], "members": [{"member": "H", "r²SCAN": 2.32, "PBEsol": 2.01, "RPBE": 1.94, "LAK": 2.37}, {"member": "B", "r²SCAN": 6.3, "PBEsol": 5.68, "RPBE": 5.42, "LAK": 6.42}, {"member": "C", "r²SCAN": 9.88, "PBEsol": 9.04, "RPBE": 8.75, "LAK": 10.1}, {"member": "N", "r²SCAN": 10.5, "PBEsol": 9.85, "RPBE": 9.48, "LAK": 10.7}, {"member": "O", "r²SCAN": 8.34, "PBEsol": 7.92, "RPBE": 7.55, "LAK": 8.47}, {"member": "F", "r²SCAN": 4.62, "PBEsol": 4.24, "RPBE": 4.1, "LAK": 4.71}, {"member": "P", "r²SCAN": 10.3, "PBEsol": 9.23, "RPBE": 9.03, "LAK": 10.6}, {"member": "S", "r²SCAN": 13.2, "PBEsol": 12.2, "RPBE": 11.7, "LAK": 13.4}, {"member": "Cl", "r²SCAN": 13.0, "PBEsol": 12.1, "RPBE": 11.4, "LAK": 13.1}], "agreement": {"margin": 0.1, "all methods": {"on_each_member's_sign": {"agree": 9, "disagree": 0}, "on_each_pair's_order": {"agree": 34, "disagree": 0, "too_close_to_tell": 2}}, "PBEsol against r²SCAN": {"on_each_member's_sign": {"agree": 9, "disagree": 0}, "on_each_pair's_order": {"agree": 35, "disagree": 0, "too_close_to_tell": 1}, "mean_difference": -0.688, "mean_absolute_difference_as_percent_of_the_mean_size": 7.9, "mean_absolute_difference_in_changes_between_members_as_percent_of_their_mean_size": 7.7}, "RPBE against r²SCAN": {"on_each_member's_sign": {"agree": 9, "disagree": 0}, "on_each_pair's_order": {"agree": 36, "disagree": 0}, "mean_difference": -1.01, "mean_absolute_difference_as_percent_of_the_mean_size": 11.6, "mean_absolute_difference_in_changes_between_members_as_percent_of_their_mean_size": 11.4}, "LAK against r²SCAN": {"on_each_member's_sign": {"agree": 9, "disagree": 0}, "on_each_pair's_order": {"agree": 35, "disagree": 0, "too_close_to_tell": 1}, "mean_difference": 0.157, "mean_absolute_difference_as_percent_of_the_mean_size": 1.8, "mean_absolute_difference_in_changes_between_members_as_percent_of_their_mean_size": 2.1}}}]}